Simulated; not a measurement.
{"formula": "ErTm5N6", "space_group": "C2/m", "property": "band gap", "method": {"name": "HSE06, without phonons or spin–orbit coupling", "program": "our DFT code", "known_error": "In our tests on six semiconductors with 4f electrons in the core, HSE06's gap was narrower than the measured one, mostly an edge of absorption, by 0.35 eV on average and by up to 0.6."}, "notes": ["Real 4f levels can lie within the gap, and absorb light below it.", "Coordinates of k are in the reciprocal axes of the conventional cell.", "The remaining notes are on the crystal's structure and ground state.", "Er and Tm are calculated as trivalent, with their 4f electrons held in the core, so those moments and levels are left out. Their PAW files are pslibrary's, regenerated with an added f projector that was set by agreement with VASP.", "Tm's empty 4f level may really lie below the conduction band, and narrow the gap."], "structure": {"cell": {"a": 5.865, "b": 10.158, "c": 5.865, "beta": 109.47}, "sites": [["Er", "2a", 0, 0, 0], ["Tm", "2d", 0, 0.5, 0.5], ["Tm", "4g", 0, 0.3334, 0], ["Tm", "4h", 0, 0.1668, 0.5], ["N", "4i", 0.2508, 0, 0.7495], ["N", "8j", 0.2493, 0.3329, 0.7495]], "relaxed_in": "r²SCAN", "starting_structure": "a calculated one from the Alexandria database"}, "values": {"band_gap_eV": 0.99, "gap_type": "indirect", "valence_top_at": "Γ", "conduction_bottom_at": "zone-boundary point k = (0.5, 0.5, −0.5)", "least_direct_gap_eV": 1.55, "least_direct_gap_at": "zone-boundary point k = (0.5, 0.5, −0.5)"}, "ground_state": {"method": "r²SCAN", "program": "our DFT code", "energy_above_hull_meV_per_atom": 3, "band_gap_eV": 0.5, "magnetic_order_without_4f_moments": "none"}, "run_times": {"this_property": ["Our DFT code, HSE06 single point with band energies (12 atoms, 100 k-points, bands at 4 k-points): 3.1 min on 16 vCPUs (Intel Xeon)."]}}